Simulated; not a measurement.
{"formula": "MnTe", "space_group": "P6_3/mmc", "property": "effective masses", "method": {"name": "r²SCAN+rVV10 without spin–orbit coupling or phonons, as the bare bands' conductivity masses, averaged over each edge's carriers at 300 K", "program": "The DFT code and BoltzTraP2 26.3.1", "known_error": "We have no test on magnets, whose masses depend strongly on the functional."}, "notes": ["A carrier's mass is the harmonic mean over directions.", "The distance to the next band is the least at one k-point, among the states within 0.1 eV of the edge.", "Spin–orbit coupling on its heavy atoms can change the masses markedly.", "Spin–orbit coupling splits a degenerate valence top, and can make the holes' density-of-states mass lighter.", "The moments are held in their order, which a real crystal may have lost at 300 K. Another order, even of nearly the same energy, can halve or double a heavy mass.", "Coordinates of k are in the reciprocal axes of the conventional cell.", "The remaining notes are on the crystal's structure and ground state.", "A real form can lie above another if it is made at high pressure or temperature. DFT can also misrank two forms, as r²SCAN puts rutile above anatase, and hcp Co above bcc.", "Without a U, the gap in r²SCAN+rVV10 of a compound with moments on an open d shell can be several times too narrow.", "With spin–orbit coupling a gap in r²SCAN+rVV10 is usually too narrow, so it needn't be nearer the real one than the gap without.", "r²SCAN+rVV10 can choose the wrong magnetic order, or give one to a crystal that really has none."], "caution": "Some of these results are doubtful; see the notes after them.", "structure": {"cell": {"a": 4.109, "c": 6.577}, "sites": [["Mn", "2a", 0, 0, 0], ["Te", "2c", "1/3", "2/3", 0.25]], "relaxed_in": "r²SCAN+rVV10", "starting_structure": "a measured one from the Crystallography Open Database"}, "values": {"electron_mass_mₑ": 0.8, "electron_masses_by_direction_mₑ": {"in the ab plane": 0.59, "along c": 2.6}, "electron_density_of_states_mass_mₑ": 3.6, "effective_density_of_conduction_states_at_300_K_per_cm3": 1.7e+20, "conduction_bottom_at": "near k = (0.49, 0, 0.4)", "distance_to_the_next_conduction_band_of_its_spin_eV": 0.83, "hole_mass_mₑ": 0.27, "hole_masses_by_direction_mₑ": {"in the ab plane": 0.21, "along c": 0.64}, "hole_density_of_states_mass_mₑ": 0.63, "effective_density_of_valence_states_at_300_K_per_cm3": 1.3e+19, "valence_top_at": "A", "distance_to_the_next_valence_band_of_its_spin_eV": 0.0}, "measured": ["Measured: hole mass 0.47 m_e (hexagonal, 5e+19 carriers per cm³, 77 to 240 K, p-type, from thermopower).", "Measured: hole mass 0.25 m_e (hexagonal, in the basal plane).", "Measured: hole mass 1 m_e (hexagonal, along c, 80 K, p-type, low resistivity, infrared reflectance).", "Measured: hole mass 0.3 m_e (hexagonal, single crystal, 6e+18 carriers per cm³, 100 K, p-type, from thermopower and resistivity).", "Measured: hole mass 0.25 m_e (hexagonal, in the basal plane, 80 K, p-type, low resistivity, infrared reflectance).", "Measured: hole mass 0.35 m_e (hexagonal, single crystal, 2.5e+17 carriers per cm³, 100 K, p-type, from thermopower and resistivity)."], "ground_state": {"method": "r²SCAN+rVV10", "program": "dft", "energy_above_hull_meV_per_atom": 12, "magnetic_order": "antiferromagnetic"}, "notes_on_the_results": {"notes": ["Two bands of one spin meet at the valence top.", "HSE06 puts the conduction bottom at K, so the electrons' masses may differ from these.", "The gap of these bands, 0.74 eV, is well under HSE06's, 1.32, so a light band's mass is probably too light.", "The remaining notes are on the crystal's structure and ground state.", "The crystal lies 12 meV per atom above another structure of this formula, one from our own calculations in space group P4/nmm."]}, "run_times": {"this_property": ["r²SCAN+rVV10 single point with band energies, 2 runs (4 atoms, 486 k-points, spin-polarised): 21 s (bands at 1 k-point) and 25 s (bands at 80 k-points) on 4 vCPUs (Intel Xeon).", "r²SCAN+rVV10 single point with band energies, 4 runs (4 atoms, 486 k-points, spin-polarised): from 7 s to 20 s (both of those: bands at 320 k-points) on 16 vCPUs, summing to 56 s.", "BoltzTraP2, band interpolation and Boltzmann transport (4 atoms, 6 bands, 574 irreducible k-points): 14 s on 4 vCPUs (AMD EPYC).", "Together these used 19 vCPU-minutes."]}}